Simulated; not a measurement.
{"formula": "Y3RhIr2", "space_group": "Cmmm", "property": "electric field gradients and quadrupole couplings", "method": {"name": "r²SCAN", "program": "dft", "known_error": "In our tests on 74 crystals, none a known magnet or with a U, 83 quadrupole couplings lay typically 10% from the measured ones, but small ones can be far off, and in four salts with nearly degenerate d orbitals Fe's Mössbauer splittings were mostly 1.6 to 3 times too large."}, "notes": ["Spin–orbit coupling is left out, which can move the gradients at and beside Ir. In our tests it moved some heavy elements' by next to nothing, and Bi's in Bi₂Se₃ by over half.", "The gradients are those of the magnetic state, whose order, uneven filling of the orbitals or slight distortion can give a site a gradient or an asymmetry that the structure's symmetry forbids."], "caution": "Some of these results are doubtful; see the notes after them.", "structure": {"cell": {"a": 4.821, "b": 14.467, "c": 3.431}, "sites": [["Y", "2a", 0, 0, 0], ["Y", "4i", 0, 0.3327, 0], ["Rh", "2c", 0.5, 0, 0.5], ["Ir", "4j", 0, 0.1659, 0.5]], "relaxed_in": "r²SCAN", "starting_structure": "a calculated one from the Alexandria database"}, "values": {"sites": null}, "ground_state": {"method": "r²SCAN", "program": "dft", "energy_above_hull_meV_per_atom": 8, "magnetic_order": "antiferromagnetic", "kind_of_order_is_decided_in_this_method": false}, "notes_on_the_results": {"notes": ["The gradients are for atoms at rest. Vzz is the tensor's principal value of largest size, in 10²¹ V/m², and η its asymmetry. C_Q is the size of eQVzz/h, for ¹⁹¹Ir, which has spin 3/2 and Q = +816 mb (Stone, IAEA, INDC(NDS)-0833, 2021). A site's number counts its element's sites in the structure's order. None is given as a value, since a gradient at Ir didn't settle.", "The gradient at Ir didn't settle, since its Vzz of about −1.94 changes by 0.61 on a coarser mesh of k-points.", "Vzz at other sites: Y1 +2.27, Y2 +1.23, Rh −0.53. Vzz at Rh is unsure, since it changes much with the k-points.", "At another element's site that isn't called unsure, a coarser mesh of k-points may change the gradient by up to a quarter, or by 0.04 × 10²¹ V/m² where it is small.", "The remaining notes are on the crystal's structure and ground state.", "The magnetic order is undecided, since the lowest states are too close to rank with confidence. Only some starts reach its moments, and DFT often gives such a metal moments that the real one lacks, so this one's may not be real.", "In its magnetic order, a distortion strains the crystal by up to 0.3%, which is averaged out in the structure that is given."]}, "run_times": {"this_property": ["r²SCAN single point with electric field gradients, 2 runs (12 atoms, spin-polarised, 800 eV cutoff): 2.5 min (360 k-points) and 5.3 min (840 k-points) on 16 vCPUs (AMD EPYC)."]}}